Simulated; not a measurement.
{"formula": "SrAt2", "space_group": "P-3m1", "property": "lattice thermal conductivity", "of": {"temperature_K": 300}, "method": {"name": "the phonons' Boltzmann equation with three-phonon, four-phonon and isotope scattering, and wave-like tunnelling between branches, on forces from r²SCAN+rVV10", "program": "The DFT code, phono3py 4.13 and FourPhonon 1.3, with our own scripts for the force constants", "known_error": "In our test of r²SCAN+rVV10 near 300 K on 14 crystals of layers or chains, and none of molecules, it was typically a factor of 1.4 from the measured value, and mostly too high."}, "notes": ["The conductivity is a mean over directions, for the perfect lattice as it is at 0 K, whether or not that survives to this temperature.", "The force constants were fitted to the forces in 96 randomly displaced supercells, with Born charges found by perturbation theory with r²SCAN.", "Across weak bonds the value is the least sure: in three layered crystals, other random supercells moved it by 11 to 24%, and the ratio of the best direction to the worst by up to 37%.", "The strongest bonds set the cubic forces' share, which says little of a loosely held atom.", "The carriers' medians are weighted by the heat that each mode carries, and that of the free path needn't be the product of the other two. These medians follow whichever modes still carry the heat, so more scattering can raise them.", "The carriers' speed along a direction is only its part that way, and the figures that name no direction are of the mean.", "Branches are counted from the lowest at each wavevector.", "The phonons' mesh has 5,733 wavevectors, and a listed mode's share of the heat is that of all its equivalent wavevectors together. The modes nearest Γ also stand for the longer waves that the mesh misses, so their shares, and those of the lowest frequencies, depend on the mesh. The four-phonon rates are sampled at random, so the lifetime and share of a mode that is scattered mostly that way can be far off.", "Tunnelling between branches is in the conductivity, and is left out of the shares of the heat and of the medians.", "At is taken as one isotope, and the defects that radioactive decay leaves in a real crystal, which lower its conductivity, are left out.", "Wavevectors q are in the reciprocal axes of the conventional cell.", "The vibrations are calculated without spin–orbit coupling, which can shift them with such heavy atoms.", "The remaining notes are on the crystal's structure and ground state.", "Nearly all the compounds of At from which the hull is built are copies of like elements' compounds, so a missing competing phase is likelier than usual.", "Spin–orbit coupling, left out unless a result names it, is strong in At. In our r²SCAN tests it raised four astatides' formation energies by 0.2 eV per At atom, lowered KAtF₄'s by as much, and narrowed the astatides' gaps by up to 0.9 eV.", "The gap in r²SCAN+rVV10 is typically 20 to 30% too narrow, by our tests.", "With spin–orbit coupling a gap in r²SCAN+rVV10 is usually too narrow, so it needn't be nearer the real one than the gap without."], "caution": "Some of these results are doubtful; see the notes after them.", "values": {"conductivity_W_per_m_K": 0.89, "conductivity_by_axis_W_per_m_K": {"a": 1.1, "b": 1.1, "c": 0.44}, "isotopically_pure_conductivity_W_per_m_K": 0.89, "conductivity_in_100_nm_grains_W_per_m_K": 0.72, "conductivity_by_axis_within_one_100_nm_grain_W_per_m_K": {"a": 0.91, "b": 0.91, "c": 0.34}, "frequency_below_which_heat_is_carried_in_100_nm_grains_cm-1": {"50%": 27, "90%": 111}, "percent_of_heat_by_the_lowest_three_branches_in_100_nm_grains": 83, "lattice_thermal_diffusivity_mm2_per_s": 1.0, "isochoric_heat_capacity_MJ_per_m3_K": 0.85, "heat_carriers": {"median_free_path_nm": 14, "median_speed_km_per_s": 0.99, "median_lifetime_ps": 13, "percent_of_heat_capacity_that_carries_half_the_heat": 4.7}, "heat_carriers_along_the_best_direction": {"median_speed_km_per_s": 0.82, "median_lifetime_ps": 12, "percent_of_heat_capacity_that_carries_half_the_heat": 3.1}, "heat_carriers_along_the_worst_direction": {"median_speed_km_per_s": 0.58, "median_lifetime_ps": 19, "percent_of_heat_capacity_that_carries_half_the_heat": 0.98}, "frequency_below_which_heat_is_carried_cm-1": {"50%": 24, "90%": 60}, "percent_of_heat_by_frequency_cm-1": {"0 to 20": 41, "20 to 40": 41, "40 to 60": 8, "60 to 80": 1, "80 to 100": 0, "100 to 120": 4, "over 120": 5}, "percent_of_heat_by_branch": {"1": 19, "2": 38, "3": 30, "4": 1, "5": 3, "6": 1, "7 to 9": 9}, "modes_that_carry_the_most_heat": [{"branch": 3, "at": "q = (1/21, 0, 0)", "equivalent_wavevectors": 6, "frequency_cm-1": 8, "speed_km_per_s": 2.0, "lifetime_ps": 75, "percent_of_heat": 2.0}, {"branch": 2, "at": "q = (1/21, 0, 0)", "equivalent_wavevectors": 6, "frequency_cm-1": 5, "speed_km_per_s": 1.2, "lifetime_ps": 150, "percent_of_heat": 1.5}, {"branch": 1, "at": "q = (0, 1/21, 1/13)", "equivalent_wavevectors": 6, "frequency_cm-1": 4, "speed_km_per_s": 0.9, "lifetime_ps": 310, "percent_of_heat": 1.4}, {"branch": 2, "at": "q = (0, 1/21, 1/13)", "equivalent_wavevectors": 6, "frequency_cm-1": 5, "speed_km_per_s": 1.1, "lifetime_ps": 190, "percent_of_heat": 1.2}, {"branch": 3, "at": "q = (1/21, 1/21, 1/13)", "equivalent_wavevectors": 12, "frequency_cm-1": 14, "speed_km_per_s": 1.9, "lifetime_ps": 28, "percent_of_heat": 0.9}, {"branch": 3, "at": "q = (0, 0, 1/13)", "equivalent_wavevectors": 2, "frequency_cm-1": 6, "speed_km_per_s": 1.7, "lifetime_ps": 140, "percent_of_heat": 0.9}, {"branch": 3, "at": "q = (1/21, 0, 1/13)", "equivalent_wavevectors": 6, "frequency_cm-1": 9, "speed_km_per_s": 1.7, "lifetime_ps": 52, "percent_of_heat": 0.8}, {"branch": 1, "at": "q = (1/21, 0, 1/13)", "equivalent_wavevectors": 6, "frequency_cm-1": 5, "speed_km_per_s": 1.1, "lifetime_ps": 120, "percent_of_heat": 0.8}], "heat_capacity_weighted_anharmonic_linewidth_percent_of_frequency": 2.4, "cubic_forces_at_classical_thermal_displacements_percent_of_harmonic": 27, "four_phonon_percent_of_heat_carrying_phonons_scattering": 22, "tunnelling_percent_of_conductivity": 3}, "structure": {"cell": {"a": 4.797, "c": 7.236}, "sites": [["Sr", "1a", 0, 0, 0], ["At", "2d", "1/3", "2/3", 0.2663]], "relaxed_in": "r²SCAN+rVV10", "starting_structure": "a guess, made by putting other elements into another crystal's structure, with its cell estimated from like compounds, by learned potentials and a fit to DFT's volumes"}, "ground_state": {"method": "r²SCAN+rVV10", "program": "dft", "energy_above_hull_meV_per_atom": 0, "magnetic_order": "none"}, "notes_on_the_results": {"notes": ["The conductivity would be 36% higher without four-phonon scattering, and 3% lower in the relaxation-time approximation.", "Our own correction for the longest sound waves, which phono3py's mesh samples poorly, gives 5% of the conductivity.", "The grains' walls are taken to scatter every phonon. The conductivity in grains includes 0.02 W/(m K) of tunnelling, which was calculated again with the walls' scattering added to the modes' widths. The values by axis within one grain include tunnelling.", "By the fitted force constants, the lowest optical mode at Γ is 52 cm⁻¹, moving the atoms mostly perpendicular to c, with 100% of its kinetic energy on At; and the lowest mode of the waves that double the cell, at A, is 15 cm⁻¹, moving the atoms mostly perpendicular to c, with 82% of its kinetic energy on At and 18% on Sr. Under 40 cm⁻¹ the fit can be off by tens of cm⁻¹, and can hide a weak instability. A mode can be low because its atoms are heavy, so these shares needn't show which atom is held most loosely.", "A separate calculation of its harmonic spectrum, by frozen waves, found no imaginary mode at its own wavevectors."]}, "run_times": {"this_property": ["Drawing of randomly displaced supercells: 1 s on 4 vCPUs (AMD EPYC).", "r²SCAN+rVV10 single point, 62 runs: from 40 s (24 atoms, 2×2×2 k-mesh) to 2.7 min (30 atoms, 18 k-points) on 16 vCPUs (Intel Xeon), summing to 70 min.", "r²SCAN+rVV10 single point, 38 runs: from 1.7 min (18 atoms, 2×2×2 k-mesh) to 4.9 min (27 atoms, 4 k-points) on 4 vCPUs (Intel Xeon), summing to 1.7 h.", "r²SCAN DFPT permittivity and Born charges with their ground state (3 atoms, 72 k-points, 72-point k-mesh for the field's response in a reduced basis, 600-point k-mesh for the sum of the electric susceptibility): 2.4 min on 4 vCPUs (Intel Xeon).", "phono3py and FourPhonon, phonon Boltzmann transport with three-phonon scattering and randomly sampled four-phonon processes, after a fit of force constants to given forces (3 atoms, 5,733 three-phonon q-points): 4.8 min on 16 vCPUs (Intel Xeon).", "Together these used 27 vCPU-hours."]}}